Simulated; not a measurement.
{"formula": "LaOs4Sb12", "space_group": "Im-3", "property": "relaxed structure and ground state", "method": {"name": "LAK", "program": "VASP 6.6.1", "in_general": "The crystal is relaxed with density functional theory in VASP, a plane-wave PAW code, using LAK, a meta-GGA functional, with spin. DFT starts from a learned potential's guess (PET-MAD or PET-OMat) where that lies near the starting structure, and from the starting structure too where the guess goes far. A few collinear magnetic orders are tried wherever a moment survives, and the relaxation keeps the starting symmetry unless such an order lowers it. All this is at 0 K, for perfectly ordered crystals, without zero-point energy, spin–orbit coupling, a Hubbard U or long-range dispersion forces. VASP gives the energies, forces and stresses, and our own optimiser moves the atoms and the cell, with the stress corrected for the finite cutoff."}, "structure": {"cell": {"a": 9.509}, "sites": [["La", "2a", 0, 0, 0], ["Os", "8c", 0.25, 0.25, 0.25], ["Sb", "24g", 0, 0.157, 0.3392]], "relaxed_in": "LAK", "starting_structure": "a calculated one from the Materials Project", "before_relaxation": {"space_group": "Im-3", "cell": {"a": 9.366}, "sites": [["La", "2a", 0, 0, 0], ["Os", "8c", 0.25, 0.25, 0.25], ["Sb", "24g", 0, 0.1574, 0.3404]]}}, "values": {"volume_Å3_per_atom": 25.29, "density_g_per_cm3": 9.12, "formation_energy_eV_per_atom": -0.188, "band_gap_eV": 0.0, "magnetic_order": "none"}, "notes_on_the_results": {"notes": ["Relaxed LaOs₄Sb₁₂: space group Im-3, 17 atoms in the primitive cell, 25.29 Å³ per atom, 9.12 g/cm³", "Neighbours: La has 12 Sb at 3.55 Å [distorted icosahedron]. Os has 6 Sb at 2.67 Å [octahedron, angles 85 to 95°]. Sb has 2 Os at 2.67 Å (125° apart), 2 Sb at 2.99 and 3.06 Å and 1 La at 3.55 Å.", "Formation energy: −0.188 eV per atom, from double hcp La (space group P6_3/mmc, antiferromagnetic in LAK, unlike the real metal), hcp Os (space group P6_3/mmc) and rhombohedral Sb (space group R-3m).", "Magnetism: no moments survive from a start with parallel spins. The first, coarse run had moments, which died in the relaxation.", "Band gap (LAK): none, so it is a metal. Its Fermi level lies about 0.5 eV below a gap of about 0.8 eV, with 1 hole between them for every 17 atoms. The density of states at the Fermi level, averaged over about 0.1 eV, is 0.57 per eV per atom."]}, "run_times": {"this_calculation": ["VASP, LAK single point (17 atoms, 3×3×3 k-mesh, spin-polarised, light settings): 17 min on 4 vCPUs (AMD EPYC).", "VASP, LAK single point (17 atoms, 5×5×5 k-mesh): 11 min on 16 vCPUs (AMD EPYC).", "The learned potential PET-OMat, finite-difference Hessian to precondition DFT's relaxation, 2 runs (17 atoms): 10 to 11 s each on 4 vCPUs (AMD EPYC).", "VASP, LAK relaxation, 2 runs (17 atoms, 4×4×4 k-mesh, spin-polarised, 4 steps): 23 to 26 min each on 16 vCPUs (AMD EPYC).", "VASP, LAK single point with band energies (17 atoms, 5×5×5 k-mesh, bands at 23 k-points): 14 min on 16 vCPUs (AMD EPYC).", "Together these used 21 vCPU-hours."]}}